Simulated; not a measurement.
{"formula": "CsPbYI6", "space_group": "P312", "property": "refractive index and optical absorption", "method": {"name": "r²SCAN with spin–orbit coupling, by independent particles, with the shift that would give HSE06's gap without the coupling, and without excitons, local fields or phonons", "program": "dft", "known_error": "In our tests it missed 15 measured gaps of compounds of Tl, Pb or Bi by 0.4 eV on average, mostly too low, and eight refractive indices were 4% too high."}, "notes": ["Each transition is smeared by 0.1 eV, which limits how well an onset is placed.", "In our tests on five halides of Tl or Pb, HSE06's gap with the coupling was 0.4 to 1.0 eV narrower than the measured one.", "The remaining notes are on the crystal's structure and ground state.", "The gap of a halide in r²SCAN+rVV10 is typically 25 to 35% too narrow, by our tests.", "With spin–orbit coupling a gap in r²SCAN+rVV10 is usually too narrow, so it needn't be nearer the real one than the gap without."], "structure": {"cell": {"a": 8.143, "c": 7.832}, "sites": [["Cs", "1a", 0, 0, 0], ["Pb", "1d", "1/3", "2/3", 0.5], ["Y", "1f", "2/3", "1/3", 0.5], ["I", "6l", 0.39, 0.0168, 0.732]], "relaxed_in": "r²SCAN+rVV10", "starting_structure": "a calculated one from the Alexandria database"}, "values": {"refractive_index_at_long_wavelengths": 2.03, "electronic_permittivity": 4.13, "refractive_index_at_589_nm": 2.16, "refractive_index_at_589_nm_by_polarisation": {"across c": 2.19, "along c": 2.11}, "birefringence_at_long_wavelengths": 0.05, "birefringence_at_589_nm": 0.08, "abbe_number": 9.7, "onset_of_direct_absorption_at_1_per_μm_eV": 3.18, "onset_above_band_gap_eV": 0.01, "onset_of_direct_absorption_at_10_per_μm_eV": 3.35, "direct_absorption_at_589_nm_per_μm": 0, "efficiency_of_an_ideal_solar_cell_0.5_μm_thick_by_direct_absorption_percent": 2.9}, "ground_state": {"method": "r²SCAN+rVV10", "program": "dft", "energy_above_hull_meV_per_atom": 45, "magnetic_order": "none"}, "notes_on_the_results": {"notes": ["Every transition is moved up by 0.46 eV, which without the coupling would make the least direct gap 3.98 eV, as in HSE06. The coupling narrows r²SCAN's least direct gap by 0.80 eV, to 2.72 eV, which the shift makes 3.18 eV. It narrows r²SCAN's band gap by 0.80 eV, and the same change turns the 3.97 eV in HSE06 into 3.17 eV.", "Some polarisation reaches 1 per μm at 3.18 eV, and at 3.27 eV all of them do, a spread of 0.09 eV. By axis, it is first reached at 3.18 eV across c and 3.27 eV along c.", "Up to 10 eV, the mean ε₂, smoothed by 0.1 eV, has peaks of 3.6 at 3.6 eV, 4.7 at 5.7 eV and 3.6 at 7.1 eV.", "Sunlight (AM1.5G) offers 1.1 mA/cm² above the band gap of 3.17 eV, of which a film 500 nm thick on a mirror, with no reflection at its front, absorbs 1.1. With only the radiative loss of a perfect absorber with that gap, a film's efficiency would be 2.9%.", "Without the coupling, by the same functional and shift, absorption would reach 1 per μm at 3.98 eV, which is 0.01 eV above its band gap of 3.97 eV; the spread between polarisations would be 0.14 eV; the index at 589 nm would be 2.10; the Abbe number would be 13.7; a film's efficiency would be 0.0%."]}, "run_times": {"this_property": ["r²SCAN single point, 2 runs (9 atoms): 13 s (3×3×3 k-mesh) and 37 s (96 k-points) on 4 vCPUs (Intel Xeon).", "r²SCAN single point with band energies, 2 runs (9 atoms, 3×3×3 k-mesh): 41 s (bands at 40 k-points) and 47 s (bands at 36 k-points) on 4 vCPUs (Intel Xeon).", "r²SCAN single point with band energies (9 atoms, 3×3×3 k-mesh, bands at 75 k-points): 40 s on 16 vCPUs (Intel Xeon).", "HSE06 single point with band energies (9 atoms, 12 k-points, bands at 6 k-points): 49 s on 16 vCPUs (Intel Xeon).", "r²SCAN+SOC single point with band energies (9 atoms, 3×3×3 k-mesh, with a search for the band edges over many further k-points): 28 s on 16 vCPUs (Intel Xeon).", "r²SCAN+SOC single point with independent-particle optics (9 atoms, 4×4×4 k-mesh, 12×12×12 k-mesh for the optics, 292 bands): 19 min on 16 vCPUs (Intel Xeon).", "r²SCAN single point with independent-particle optics (9 atoms, 4×4×4 k-mesh, 12×12×12 k-mesh for the optics, 146 bands): 2.9 min on 16 vCPUs (Intel Xeon).", "r²SCAN single point with independent-particle optics (9 atoms, 4×4×4 k-mesh, 146 bands, k·p interpolation between the k-points): 1.8 min on 4 vCPUs (Intel Xeon).", "Together these used 6.6 vCPU-hours."]}}